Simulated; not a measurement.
{"step": "CH2NH2* → CH2* + NH2*", "face": "PtSi(011)", "about": "Part of a network of reactions for the thermal atomic layer deposition of PtSi on itself. The slab was cut from the crystal at rev-vdW-DF2's lattice (a = 5.657, b = 3.626, c = 5.967 Å), and is 8.2 Å thick, with its lowest 50% of atoms held and Si outermost. In rev-vdW-DF2 it had the lowest surface energy of 37 endings of 9 low-index faces that aren't polar, each in its smallest cell, at chemical potentials midway between those of the film's equilibria with its two neighbouring solids. In rev-vdW-DF2's tests of this slab with Cl, CO and an adatom, a finer k-mesh than the energies' moved an energy of adsorption by up to 0.02 eV (1.4%), and more held layers by 0.11 eV (9.7%), where the percentages are of those energies' mean size.", "method": "Plane-wave PAW DFT in our DFT code. rev-vdW-DF2 made the structures and vibrations, from starts that learned potentials proposed, and r²SCAN+rVV10, optB88-vdW and RPBE are single points on those structures. optB88-vdW is close kin to rev-vdW-DF2, so their agreement shows little, and RPBE has no dispersion, so it binds large fragments too weakly. A star marks what is adsorbed. Each fragment is alone in its cell on a clean face, where a film that grows is crowded and rough. Energies are electronic, with no zero-point energy unless they say so. The slab is Pt48Si48, with its lowest 48 atoms held, in a cell of 1.58 nm² by 25 Å, with a dipole correction. Its k-mesh is 2×2 shifted for structures and 2×2 shifted for energies, which are extrapolated from a Gaussian smearing of 0.2 eV. Each energy had a search for lower electronic states. rev-vdW-DF2's also tested for a magnet, and the other methods have spin only where it found one. Wavenumbers are with the slab held still, so by the reduced mass the stretch of a bond to one of its atoms is too low, by up to about half where that atom is much the lighter. Reactants and products are each at their lowest found, and apart, from runs that aren't among those timed here. Atoms count as bonded within 1.22 times the sum of their covalent radii plus 0.1 Å, and hollows of different stacking aren't told apart.", "search": "The learned potential PET-MAD began 18 scans and 40 guesses with the bonds half made, and refined the lowest, which it also tried at 24 other places. Another learned potential climbed from 32 copies of the lowest tops. DFT tried 1 of the lowest paths, and a lower one may exist. Moves between sites and conformers are taken to be faster than the step. One calculator jumped between all these structures, which is the likely cause of any warning on its trajectory's energy.", "known_errors": ["Against 15 barriers of small molecules on Ru, Rh, Ir and NiAl, derived from measurements (three are those of functionals that match molecular beams, one of them RPBE), the mean absolute error was 0.41 eV (46% of the mean size) in rev-vdW-DF2, 0.50 (55%) in r²SCAN+rVV10, 0.35 (39%) in optB88-vdW and 0.16 (18%) in RPBE. On average rev-vdW-DF2 put the 7 from the gas 0.56 eV (77%) too low, the 5 splittings on the surface 0.29 eV (31%) too low and the 3 recombinations 0.28 eV (22%) too high. In rev-vdW-DF2, 29 differences between them of over 0.2 eV (0.87 on average) were 58% off, and 86% had the right sign. So rev-vdW-DF2 missed our pass mark (0.2 eV and 25%, with differences under 50% off and 85% right in sign). RPBE met it. Trends between faces are barely tested. No measured case had a halogen, a precursor or a large ligand, or was on Mo or a silicide.", "A random 162 steps were searched again on PET-MAD alone, about three times as hard and from another seed. In rev-vdW-DF2 its top was over 0.1 eV lower (about 14% of a typical barrier) in 24, and that much higher in 11. Only 10 of the lower ones were converged saddles that lead to the products, and those were at most 0.5 eV lower.", "As a test of the program alone, VASP made r²SCAN+rVV10 single points on the same structures for 1099 steps of smaller fragments without spin. Its barriers differed from our DFT code's by a mean 0.004 eV (0.6% of their mean size), and by at most 0.03."], "outcome": "The top is a saddle that was converged on DFT's forces, with a negative curvature along its mode. DFT relaxations from its two sides gave the structures before and after it. Those could stop at 0.05 eV/Å, so either may be a shelf and no true minimum.", "top_above_the_reactants_eV": {"rev-vdW-DF2": 0.75, "r²SCAN+rVV10": 0.76, "optB88-vdW": 0.69, "RPBE": 0.74, "range": "0.07 eV, 10% of their mean size (0.07 eV without RPBE)"}, "reaction_energy_eV": {"rev-vdW-DF2": -0.38, "r²SCAN+rVV10": -0.52, "optB88-vdW": -0.42, "RPBE": -0.37, "range": "0.15 eV, 36% of their mean size (0.14 eV without RPBE)", "signs": "agree"}, "rates": {"about": "By transition-state theory, at kT/h over the highest in free energy of the top and the two sides, with no tunnelling, diffusion or count of equivalent paths. Where two fragments meet, a constant is per site, and is to be multiplied by both coverages. The adsorbate's atoms vibrate harmonically on a rigid slab, with imaginary modes and those under 50 cm⁻¹ raised to that, which understates the entropy of what is loosely bound.", "°C": [200, 300, 400], "forward": {"rev-vdW-DF2_zero_point_change_to_the_top_eV": -0.14, "rev-vdW-DF2_prefactor_over_the_top_at_300_°C_per_s": "1.3e+13", "log10_rate_constant_per_s": {"rev-vdW-DF2": [6.5, 7.7, 8.6], "r²SCAN+rVV10": [6.4, 7.6, 8.5], "optB88-vdW": [7.0, 8.2, 9.0], "RPBE": [6.6, 7.8, 8.7], "range": [0.6, 0.6, 0.5], "range_without_RPBE": [0.6, 0.6, 0.5]}}, "backward": {"rev-vdW-DF2_zero_point_change_to_the_top_eV": 0.01, "rev-vdW-DF2_prefactor_over_the_top_at_300_°C_per_s": "1.8e+12", "log10_rate_constant_per_s": {"rev-vdW-DF2": [0.1, 2.2, 3.7], "r²SCAN+rVV10": [-1.4, 0.9, 2.6], "optB88-vdW": [0.3, 2.4, 3.8], "RPBE": [0.4, 2.4, 3.9], "range": [1.8, 1.5, 1.3], "range_without_RPBE": [1.7, 1.5, 1.2]}}}, "in_rev-vdW-DF2": {"apart": {"CH2NH2*": "C to 1 Si; N to 1 Si", "CH2*": "C to 1 Pt and 1 Si", "NH2*": "N to 1 Si"}, "along_the_path": {"before": {"eV_against_the_top_on_the_structures_mesh": -0.72, "parting_C1–N4_Å": 1.53, "bonded": "C to 1 Si; N to 1 Si"}, "top": {"eV_against_the_top_on_the_structures_mesh": 0.0, "parting_C1–N4_Å": 2.19, "bonded": "C to 1 Si; N to 1 Si"}, "after": {"eV_against_the_top_on_the_structures_mesh": -1.12, "parting_C1–N4_Å": 4.94, "bonded": "C to 1 Pt and 1 Si; N to 1 Si"}}, "at_the_top": {"bonds_to_the_slab_Å": {"C1–Si(s)": [1.85], "N4–Si(s)": [1.82]}, "own_bonds_Å": {"C1–H2": 1.1, "C1–H3": 1.09, "N4–H5": 1.03, "N4–H6": 1.03}, "bader_charge_e": -1.07, "bader_charges_e": {"C1": -0.68, "H2": 0.06, "H3": 0.07, "N4": -1.27, "H5": 0.38, "H6": 0.39}, "work_function_eV": {"clean": 5.07, "with_it": 4.42}, "largest_move_of_a_slab_atom_Å": 0.18, "wavenumbers_cm-1": "380i 118 164 196 470 498 573 596 750 795 848 893 1327 1501 3003 3105 3312 3425", "structure_Å": "C1 0.00 0.00 1.70; H2 0.30 -0.69 2.50; H3 -0.59 0.85 2.05; N4 1.80 1.25 1.62; H5 1.73 1.99 2.34; H6 2.47 0.54 1.94; Si(s) -0.23 -0.60 -0.03; Si(s) 2.06 1.80 -0.09"}}, "run_times": ["a search for a fragment's poses with the learned potential PET-MAD (102 atoms): 168 s on 16 vCPUs (Intel Xeon).", "a search for a step's saddles with the learned potential PET-MAD (102 atoms): 851 s on 16 vCPUs (Intel Xeon).", "rev-vdW-DF2 search for a saddle and its ends in our DFT code, with the learned potential PET-MAD choosing the steps (102 atoms): 1,153 s on 16 vCPUs (Intel Xeon).", "rev-vdW-DF2 relaxation of a slab in our DFT code (96 atoms): 43 s on 16 vCPUs (AMD EPYC).", "rev-vdW-DF2 single point on a slab in our DFT code, with a search for lower electronic states, 3 runs (96 to 102 atoms): 25 to 826 s each on 16 vCPUs (AMD EPYC, Intel Xeon).", "r²SCAN+rVV10 single point on a slab in our DFT code, with a search for lower electronic states, 2 runs (96 to 102 atoms): 137 to 171 s each on 16 vCPUs (AMD EPYC).", "optB88-vdW single point on a slab in our DFT code, with a search for lower electronic states, 2 runs (96 to 102 atoms): 42 to 72 s each on 16 vCPUs (AMD EPYC, Intel Xeon).", "RPBE single point on a slab in our DFT code, with a search for lower electronic states, 2 runs (96 to 102 atoms): 25 to 45 s each on 16 vCPUs (AMD EPYC).", "searches for saddles and their ends with a learned potential, and not DFT (102 atoms): 15 s on one shared H100.", "rev-vdW-DF2 force constants of an adsorbate by finite differences in our DFT code (102 atoms): 1,573 s on 16 vCPUs (Intel Xeon)."]}